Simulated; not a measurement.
{"series": "Core levels after adsorption of the compounds SiX4 on bare monoclinic HfO₂(-111)", "what_changes": "the ligands", "about": "These values are gathered from the members' own records, and the series may have further members that aren't given here. A pair of members is compared in the methods that have both. The methods disagree on it if two put it in opposite orders, each by more than any stated margin, and it's otherwise too close to tell if one is within that margin. Signs are counted likewise. A percentage is null where the mean size is within the margin. Agreement between methods doesn't show that they're right.", "quantities": [{"quantity": "Si 2p3/2 binding energy from the clean face's vacuum level, in eV", "methods_and_checks": ["Plane-wave PAW DFT in VASP 6.6.1, as the difference of total energies with and without a core hole, corrected on a surface for the hole's periodic images. Each functional takes the same structure, which r²SCAN+rVV10 in our DFT code relaxed, mostly from a learned potential's proposal. Each element's binding energies are tied to one measured line, so the functionals' agreement on their size shows little, and it's their changes between members that test them. The runs have a frozen core, and on our test molecules r²SCAN's 2p shifts of Al, Si, P and S were on average 6 to 7% larger than all-electron PySCF's, by up to 0.6 eV, and some metals' were off by as large a share or more. A small shift whose initial- and final-state parts nearly cancel can be off by a larger one. A member with unlike atoms of an element gives the sort that its note names. Unless the quantity names an element, that atom can be of another element from one member to the next, as the one that binds comes first. Outside metals each face has its own zero, its vacuum level, so a change of binding energy between faces includes that of their potentials, and spectra wouldn't show it as it stands. Members can differ in their site and coverage, and their own records have the known errors."], "members": [{"member": "SiH4", "note": "2p3/2 of Si in SiH4, bonded to 4 H, and to O of the surface; its sort is unchecked against measurements", "r²SCAN": 105.77, "HSE06": 105.84, "PBEsol": 105.68}, {"member": "SiF4", "note": "2p3/2 of Si in SiF4, bonded to 4 F, and to O of the surface; its sort is unchecked against measurements", "r²SCAN": 108.93, "HSE06": 109.0, "PBEsol": 108.62}, {"member": "SiCl4", "note": "2p3/2 of Si in SiCl4, bonded to 4 Cl, and to O of the surface; its sort is unchecked against measurements", "r²SCAN": 108.35, "HSE06": 108.46, "PBEsol": 108.1}, {"member": "Si(OEt)4", "note": "2p3/2 of Si in Si(OEt)4, bonded to 4 O, and to O of the surface; its sort is unchecked against measurements", "r²SCAN": 108.27, "HSE06": 108.33, "PBEsol": 108.03}], "agreement": {"margin": 0.1, "all methods": {"on_each_member's_sign": {"agree": 4, "disagree": 0}, "on_each_pair's_order": {"agree": 5, "disagree": 0, "too_close_to_tell": 1}}, "HSE06 against r²SCAN": {"on_each_member's_sign": {"agree": 4, "disagree": 0}, "on_each_pair's_order": {"agree": 5, "disagree": 0, "too_close_to_tell": 1}, "mean_difference": 0.0775, "mean_absolute_difference_as_percent_of_the_mean_size": 0.1, "mean_absolute_difference_in_changes_between_members_as_percent_of_their_mean_size": 1.6}, "PBEsol against r²SCAN": {"on_each_member's_sign": {"agree": 4, "disagree": 0}, "on_each_pair's_order": {"agree": 5, "disagree": 0, "too_close_to_tell": 1}, "mean_difference": -0.222, "mean_absolute_difference_as_percent_of_the_mean_size": 0.2, "mean_absolute_difference_in_changes_between_members_as_percent_of_their_mean_size": 7.0}}}, {"quantity": "shift of the named atom's line from the free molecule's, in eV", "methods_and_checks": ["Plane-wave PAW DFT in VASP 6.6.1, as the difference of total energies with and without a core hole, corrected on a surface for the hole's periodic images. Each functional takes the same structure, which r²SCAN+rVV10 in our DFT code relaxed, mostly from a learned potential's proposal. Each element's binding energies are tied to one measured line, so the functionals' agreement on their size shows little, and it's their changes between members that test them. The runs have a frozen core, and on our test molecules r²SCAN's 2p shifts of Al, Si, P and S were on average 6 to 7% larger than all-electron PySCF's, by up to 0.6 eV, and some metals' were off by as large a share or more. A small shift whose initial- and final-state parts nearly cancel can be off by a larger one. A member with unlike atoms of an element gives the sort that its note names. Unless the quantity names an element, that atom can be of another element from one member to the next, as the one that binds comes first. Outside metals each face has its own zero, its vacuum level, so a change of binding energy between faces includes that of their potentials, and spectra wouldn't show it as it stands. Members can differ in their site and coverage, and their own records have the known errors."], "members": [{"member": "SiH4", "note": "2p3/2 of Si in SiH4, bonded to 4 H, and to O of the surface; counted from free SiH4's Si bonded to 4 H; its sort is unchecked against measurements", "r²SCAN": -1.33, "HSE06": -1.26, "PBEsol": -1.42}, {"member": "SiF4", "note": "2p3/2 of Si in SiF4, bonded to 4 F, and to O of the surface; counted from free SiF4's Si bonded to 4 F; its sort is unchecked against measurements", "r²SCAN": -2.94, "HSE06": -2.97, "PBEsol": -2.97}, {"member": "SiCl4", "note": "2p3/2 of Si in SiCl4, bonded to 4 Cl, and to O of the surface; counted from free SiCl4's Si bonded to 4 Cl; its sort is unchecked against measurements", "r²SCAN": -1.85, "HSE06": -1.81, "PBEsol": -1.88}, {"member": "Si(OEt)4", "note": "2p3/2 of Si in Si(OEt)4, bonded to 4 O, and to O of the surface; counted from free Si(OEt)4's Si bonded to 4 O; its sort is unchecked against measurements", "r²SCAN": 0.77, "HSE06": 0.78, "PBEsol": 0.67}], "agreement": {"margin": 0.1, "all methods": {"on_each_member's_sign": {"agree": 4, "disagree": 0}, "on_each_pair's_order": {"agree": 6, "disagree": 0}}, "HSE06 against r²SCAN": {"on_each_member's_sign": {"agree": 4, "disagree": 0}, "on_each_pair's_order": {"agree": 6, "disagree": 0}, "mean_difference": 0.0225, "mean_absolute_difference_as_percent_of_the_mean_size": 2.2, "mean_absolute_difference_in_changes_between_members_as_percent_of_their_mean_size": 2.8}, "PBEsol against r²SCAN": {"on_each_member's_sign": {"agree": 4, "disagree": 0}, "on_each_pair's_order": {"agree": 6, "disagree": 0}, "mean_difference": -0.0625, "mean_absolute_difference_as_percent_of_the_mean_size": 3.6, "mean_absolute_difference_in_changes_between_members_as_percent_of_their_mean_size": 2.3}}}, {"quantity": "shift from the substrate's own line, of a surface atom that the species has changed, in eV", "methods_and_checks": ["Plane-wave PAW DFT in VASP 6.6.1, as the difference of total energies with and without a core hole, corrected on a surface for the hole's periodic images. Each functional takes the same structure, which r²SCAN+rVV10 in our DFT code relaxed, mostly from a learned potential's proposal. Each element's binding energies are tied to one measured line, so the functionals' agreement on their size shows little, and it's their changes between members that test them. The runs have a frozen core, and on our test molecules r²SCAN's 2p shifts of Al, Si, P and S were on average 6 to 7% larger than all-electron PySCF's, by up to 0.6 eV, and some metals' were off by as large a share or more. A small shift whose initial- and final-state parts nearly cancel can be off by a larger one. A member with unlike atoms of an element gives the sort that its note names. Unless the quantity names an element, that atom can be of another element from one member to the next, as the one that binds comes first. Outside metals each face has its own zero, its vacuum level, so a change of binding energy between faces includes that of their potentials, and spectra wouldn't show it as it stands. Members can differ in their site and coverage, and their own records have the known errors."], "members": [{"member": "SiH4", "note": "1s of surface O bonded to 2 Hf, and to Si of the species; its sort is unchecked against measurements", "r²SCAN": -0.12, "HSE06": -0.14, "PBEsol": -0.13}, {"member": "SiF4", "note": "4f7/2 of surface Hf bonded to 6 O, and to F of the species; its sort is unchecked against measurements", "r²SCAN": 0.23, "HSE06": 0.26, "PBEsol": 0.22}, {"member": "SiCl4", "note": "4f7/2 of surface Hf bonded to 6 O, and to Cl of the species; its sort is unchecked against measurements", "r²SCAN": 0.15, "HSE06": 0.17, "PBEsol": 0.12}, {"member": "Si(OEt)4", "note": "4f7/2 of surface Hf bonded to 6 O, and to O of the species; the mean of 1 at -0.14 and 2 at 0.21 in r²SCAN; its sort is unchecked against measurements", "r²SCAN": 0.09, "HSE06": 0.12, "PBEsol": 0.08}], "agreement": {"margin": 0.1, "all methods": {"on_each_member's_sign": {"agree": 3, "disagree": 0, "too_close_to_tell": 1}, "on_each_pair's_order": {"agree": 4, "disagree": 0, "too_close_to_tell": 2}}, "HSE06 against r²SCAN": {"on_each_member's_sign": {"agree": 3, "disagree": 0, "too_close_to_tell": 1}, "on_each_pair's_order": {"agree": 4, "disagree": 0, "too_close_to_tell": 2}, "mean_difference": 0.015, "mean_absolute_difference_as_percent_of_the_mean_size": 16.9, "mean_absolute_difference_in_changes_between_members_as_percent_of_their_mean_size": 14.4}, "PBEsol against r²SCAN": {"on_each_member's_sign": {"agree": 3, "disagree": 0, "too_close_to_tell": 1}, "on_each_pair's_order": {"agree": 4, "disagree": 0, "too_close_to_tell": 2}, "mean_difference": -0.015, "mean_absolute_difference_as_percent_of_the_mean_size": 10.2, "mean_absolute_difference_in_changes_between_members_as_percent_of_their_mean_size": 5.4}}}]}